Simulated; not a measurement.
{"formula": "Mg2ZrO4", "space_group": "C2/m", "property": "relaxed structure and formation energy", "method": {"name": "r²SCAN", "program": "dft", "known_error": "On oxides and halides in our tests, it missed measured formation enthalpies by 0.07 eV per atom and volumes by 1% on average. Its competing phases and elements may have used any of our builds. Put on one zero, their energies agreed within 0.13 meV per atom in nine of ten, but about one magnetic run in fifty ended in another state."}, "notes": ["A learned potential took the relaxation's first steps, and DFT finished it. No distortion of lower symmetry was looked for, except any that an order of spins or orbitals brings, so the crystal may be unstable against one.", "The hull is built from a list of measured and predicted phases of these elements, in the same method. Most of those were relaxed by a learned potential and then loosely by DFT, which in a few left the potential's cell as it was.", "In our tests the cohesive energies of 22 transition metals missed by 0.4 eV per atom on average, and a compound carries its elements' errors in proportion.", "A label such as O1 counts that element's sites, in the structure's order.", "The formation energy is relative to hcp Mg, ω-Zr (lower in r²SCAN than its usual form) and O₂ molecules.", "Our list of phases has no other structure of this formula, so none was compared.", "The gap in r²SCAN is typically 20 to 30% too narrow, by our tests."], "values": {"formation_energy_eV_per_atom": -3.206, "energy_above_hull_meV_per_atom": 97, "cohesive_energy_eV_per_atom": 6.13, "band_gap_eV": 4.48, "gap_is_direct": true, "least_direct_gap_eV": 4.48, "density_g_per_cm3": 3.75, "volume_Å3_per_atom": 12.9, "magnetic_order": "none", "dimensions_of_bonding": 3, "is_polar": false, "nearest_neighbours_Å": {"Mg–O": 1.96, "Zr–O": 2.08}, "neighbours": {"Mg": "5 O (4 at 1.96 to 2.02 and 1 at 2.30 Å) [distorted MgO₅ trigonal bipyramid]", "Zr": "6 O (2 at 2.08 and 4 at 2.14 Å) [ZrO₆ octahedron, angles 78 to 102°]", "O1": "3 Mg (2 at 1.99 and 1 at 2.02 Å) and 1 Zr at 2.08 Å", "O2": "2 Mg at 1.96 and 2.30 Å and 2 Zr at 2.14 Å"}, "shortest_distances_of_other_pairs_Å": {"Mg–Mg": 2.88, "Mg–Zr": 3.18, "Zr–Zr": 3.33}, "lowest_mixture_of_other_formulas": [{"formula": "MgO", "space_group": "Fm-3m", "share_of_atoms": 0.571, "formation_energy_eV_per_atom": -2.973, "structure_is_from": "the Materials Project"}, {"formula": "ZrO2", "space_group": "P2_1/c", "share_of_atoms": 0.429, "formation_energy_eV_per_atom": -3.742, "structure_is_from": "the Materials Project"}], "energy_above_that_mixture_meV_per_atom": 97}, "structure": {"cell": {"a": 10.951, "b": 3.334, "c": 5.15, "beta": 106.15}, "sites": [["Mg", "4i", 0.3546, 0, 0.4812], ["Zr", "2a", 0, 0, 0], ["O", "4i", 0.1634, 0, 0.3231], ["O", "4i", 0.4485, 0, 0.2081]], "relaxed_in": "r²SCAN", "before_relaxation": {"source": "a calculated one from the Alexandria database", "space_group": "C2/m", "cell": {"a": 11.118, "b": 3.367, "c": 5.204, "beta": 106.29}, "sites": [["Mg", "4i", 0.3542, 0, 0.4793], ["Zr", "2a", 0, 0, 0], ["O", "4i", 0.1631, 0, 0.3251], ["O", "4i", 0.4474, 0, 0.2066]]}}, "notes_on_the_results": {"notes": ["Through its 5 O, Mg shares edges with 3 Mg and 2 Zr, and corners with 2 Mg (Mg–O–Mg 114°) and 3 Zr. Through its 6 O, Zr shares edges with 4 Mg and 2 Zr, and corners with 6 Mg.", "No moments survive from a start with parallel spins.", "The band gap is direct, at Γ."]}, "run_times": {"relaxation_and_ground_state": ["The learned potential PET-MAD, first guess at the structure, which DFT may not use (7 atoms): 11 s on 4 vCPUs (AMD EPYC).", "r²SCAN single point, 2 runs (7 atoms): 11 s (432 k-points) and 16 s (120 k-points, spin-polarised) on 4 vCPUs.", "r²SCAN relaxation (7 atoms, 120 k-points, 6 steps): 9 s on 4 vCPUs (Intel Xeon Platinum 8488C).", "r²SCAN single point with band energies, 2 runs (7 atoms, 120 k-points): 3 s (bands at 5 k-points) and 9 s (bands at 196 k-points) on 4 vCPUs (AMD EPYC 9R45).", "Together these used 3.9 vCPU-minutes."]}}